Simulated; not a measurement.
{"formula": "NH4NiMoSe4", "space_group": "P1", "property": "band gap", "method": {"name": "HSE06, without phonons or spin–orbit coupling", "program": "dft", "known_error": "In our tests on 44 magnetic insulators of 3d metals, HSE06 missed the measured gap, mostly an edge of absorption, by 0.7 eV on average, and was usually too wide."}, "notes": ["Whether the gap is direct is judged in the zone of the magnetic cell, which is twice as large as the crystal's primitive cell and folds its bands.", "HSE06 can open a false gap in a magnetic chalcogenide, pnictide or intermetallic compound of V, Cr, Fe, Co or Ni that is really a metal, or make a real gap far too wide: in one of our tests three times the measured one.", "The remaining notes are on the crystal's structure and ground state.", "r²SCAN's large moments can open a gap in a chalcogenide or pnictide of Fe, Co or Ni that is really a metal, as FeSe is, though a real gap may also be over twice as wide.", "r²SCAN+rVV10 can choose the wrong magnetic order, or give one to a crystal that really has none."], "structure": {"cell": {"a": 5.501, "b": 6.348, "c": 6.508, "alpha": 77.09, "beta": 64.91, "gamma": 64.73}, "sites": [["N", "1a", 0, 0, 0], ["H", "1a", 0.0599, 0.0344, 0.826], ["H", "1a", 0.1809, 0.9051, 0.039], ["H", "1a", 0.8696, 0.9053, 0.056], ["H", "1a", 0.8896, 0.1561, 0.0788], ["Ni", "1a", 0.2614, 0.4967, 0.5003], ["Mo", "1a", 0.7547, 0.4964, 0.4986], ["Se", "1a", 0.2018, 0.1807, 0.4242], ["Se", "1a", 0.396, 0.4011, 0.8116], ["Se", "1a", 0.6178, 0.5912, 0.1816], ["Se", "1a", 0.8132, 0.8095, 0.5763]], "relaxed_in": "r²SCAN+rVV10", "starting_structure": "a calculated one from the Alexandria database"}, "values": {"band_gap_eV": 1.35, "gap_type": "indirect", "least_direct_gap_eV": 1.44, "sizes_of_the_largest_moments_within_atomic_spheres_μB": {"Ni": 0.92}}, "ground_state": {"method": "r²SCAN+rVV10", "program": "dft", "energy_above_hull_meV_per_atom": 51, "band_gap_eV": 0.19, "magnetic_order": "antiferromagnetic"}, "run_times": {"this_property": ["HSE06 single point with band energies, 2 runs (22 atoms, 24 k-points, spin-polarised): 89 s (bands at 8 k-points) and 2.4 min (bands at 7 k-points) on 16 vCPUs (Intel Xeon)."]}}